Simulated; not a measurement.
{"formula": "Zr5Sn3B", "space_group": "P6_3/mcm", "property": "phonon spectrum", "method": {"name": "harmonic phonons by finite displacements in r²SCAN", "program": "The DFT code for the forces and phonopy 4.13 for the interpolation, with our own scripts for the force constants and sums", "known_error": "In our tests on crystals that r²SCAN makes metals without moments, the entropy at 298 K was typically 2% from the measured one and at worst 13% too low (13 crystals), the highest optical frequency at Γ, without any longitudinal shift, typically 4% and at worst 14% (14), and the zone's boundary wasn't tested."}, "notes": ["The force constants are from frozen waves at 4 distinct wavevectors, on a superlattice that is at least 11 Å across.", "The electrons are smeared by 0.15 eV, which weakens any anomaly that comes from the Fermi surface.", "The sums over the modes are given whether or not the crystal survives to each temperature, and leave out anharmonicity, thermal expansion and the electrons' part.", "The k-points can move a metal's low modes far: in our tests a denser mesh raised one by half in one metal, and made a large imaginary one real in another.", "An instability that the Fermi surface causes between the calculated wavevectors could be missed, as could a weak one to a uniform strain.", "The Debye temperature is that of a Debye spectrum with the same mean frequency, and can lie far from the usual one, which rests on the sound waves.", "The dispersion's lines are in the reciprocal axes of the conventional cell, and run from Γ up to the wave that doubles the primitive cell. A point with * is interpolated, which is least sure for the lowest branches, and can make a real mode imaginary.", "The values leave out spin–orbit coupling."], "values": {"has_imaginary_modes": false, "highest_frequency_cm-1": 514, "optical_frequencies_at_gamma_cm-1": [73, 73, 97, 97, 99, 99, 108, 108, 110, 116, 116, 126, 138, 139, 139, 140, 140, 140, 142, 142, 146, 152, 152, 155, 164, 165, 165, 179, 186, 186, 189, 189, 189, 190, 190, 195, 195, 195, 209, 210, 210, 215, 215, 247, 257, 453, 488, 488, 493, 493, 514], "frequencies_at_zone_boundary_cm-1": {"M": [66, 67, 69, 71, 73, 88, 90, 99, 101, 104, 107, 109, 111, 116, 117, 121, 135, 136, 137, 139, 144, 148, 148, 148, 148, 149, 154, 156, 167, 169, 176, 177, 177, 182, 186, 189, 190, 191, 192, 196, 205, 205, 205, 213, 216, 217, 251, 255, 450, 489, 490, 491, 493, 507], "L": [71, 71, 84, 84, 86, 86, 102, 102, 104, 104, 107, 107, 111, 111, 127, 127, 129, 129, 133, 133, 137, 137, 145, 145, 152, 152, 152, 152, 176, 176, 180, 180, 185, 185, 187, 187, 190, 190, 202, 202, 205, 205, 215, 215, 218, 218, 219, 219, 453, 453, 482, 482, 484, 484], "A": [82, 82, 82, 82, 85, 85, 85, 85, 100, 100, 113, 113, 121, 121, 132, 132, 132, 132, 133, 133, 138, 138, 138, 138, 147, 147, 147, 147, 180, 180, 181, 181, 181, 181, 186, 186, 198, 198, 205, 205, 205, 205, 213, 213, 213, 213, 224, 224, 457, 457, 482, 482, 482, 482]}, "dispersion_cm-1": {"(ζ, 0, 0)": {"ζ = 0": [0, 0, 0, 73, 73, 97, 97, 99, 99, 108, 108, 110, 116, 116, 126, 138, 139, 139, 140, 140, 140, 142, 142, 146, 152, 152, 155, 164, 165, 165, 179, 186, 186, 189, 189, 189, 190, 190, 195, 195, 195, 209, 210, 210, 215, 215, 247, 257, 453, 488, 488, 493, 493, 514], "ζ = 1/4*": [36, 37, 60, 73, 81, 91, 94, 96, 99, 99, 104, 109, 118, 121, 123, 125, 135, 136, 139, 140, 140, 147, 150, 150, 151, 153, 154, 161, 167, 170, 179, 180, 180, 180, 181, 186, 191, 191, 194, 200, 202, 205, 208, 214, 215, 216, 249, 256, 451, 489, 489, 492, 493, 511], "ζ = 1/2": [66, 67, 69, 71, 73, 88, 90, 99, 101, 104, 107, 109, 111, 116, 117, 121, 135, 136, 137, 139, 144, 148, 148, 148, 148, 149, 154, 156, 167, 169, 176, 177, 177, 182, 186, 189, 190, 191, 192, 196, 205, 205, 205, 213, 216, 217, 251, 255, 450, 489, 490, 491, 493, 507]}, "(ζ, ζ, 0)": {"ζ = 0": [0, 0, 0, 73, 73, 97, 97, 99, 99, 108, 108, 110, 116, 116, 126, 138, 139, 139, 140, 140, 140, 142, 142, 146, 152, 152, 155, 164, 165, 165, 179, 186, 186, 189, 189, 189, 190, 190, 195, 195, 195, 209, 210, 210, 215, 215, 247, 257, 453, 488, 488, 493, 493, 514], "ζ = 1/3*": [60, 72, 74, 74, 85, 85, 87, 96, 96, 103, 103, 115, 120, 125, 125, 126, 126, 129, 131, 138, 138, 147, 147, 148, 148, 150, 154, 154, 169, 169, 171, 181, 182, 182, 185, 185, 187, 196, 197, 197, 200, 205, 205, 211, 211, 220, 253, 253, 449, 490, 490, 492, 492, 507], "ζ = 1/2": [66, 67, 69, 71, 73, 88, 90, 99, 101, 104, 107, 109, 111, 116, 117, 121, 135, 136, 137, 139, 144, 148, 148, 148, 148, 149, 154, 156, 167, 169, 176, 177, 177, 182, 186, 189, 190, 191, 192, 196, 205, 205, 205, 213, 216, 217, 251, 255, 450, 489, 490, 491, 493, 507]}, "(0, 0, ζ)": {"ζ = 0": [0, 0, 0, 73, 73, 97, 97, 99, 99, 108, 108, 110, 116, 116, 126, 138, 139, 139, 140, 140, 140, 142, 142, 146, 152, 152, 155, 164, 165, 165, 179, 186, 186, 189, 189, 189, 190, 190, 195, 195, 195, 209, 210, 210, 215, 215, 247, 257, 453, 488, 488, 493, 493, 514], "ζ = 1/4*": [48, 48, 69, 75, 75, 90, 90, 100, 100, 102, 113, 117, 117, 118, 122, 126, 137, 137, 137, 140, 140, 141, 141, 146, 146, 150, 160, 160, 164, 165, 178, 178, 180, 187, 187, 187, 194, 199, 199, 200, 200, 211, 211, 212, 215, 215, 233, 246, 448, 485, 485, 488, 488, 492], "ζ = 1/2": [82, 82, 82, 82, 85, 85, 85, 85, 100, 100, 113, 113, 121, 121, 132, 132, 132, 132, 133, 133, 138, 138, 138, 138, 147, 147, 147, 147, 180, 180, 181, 181, 181, 181, 186, 186, 198, 198, 205, 205, 205, 205, 213, 213, 213, 213, 224, 224, 457, 457, 482, 482, 482, 482]}}, "density_of_states": {"bin_width_cm-1": 40, "percent_of_modes": [0, 7, 18, 26, 22, 14, 2, 0, 0, 0, 0, 3, 9]}, "mean_frequency_cm-1": 187, "mean_frequency_by_element_cm-1": {"Zr": 163, "Sn": 134, "B": 466}, "debye_temperature_of_the_mean_frequency_K": 359, "widest_gap_cm-1": 188, "branch_groups": [{"branches": 48, "range_cm-1": [0, 257], "kinetic_energy_percent": {"Zr": 62, "Sn": 37}}, {"branches": 6, "range_cm-1": [445, 514], "kinetic_energy_percent": {"B": 96}}], "zero_point_energy_meV_per_atom": 34.8, "vibrational_free_energy_meV_per_atom": {"50 K": 34, "100 K": 31, "200 K": 13, "298 K": -15, "600 K": -144, "1000 K": -375}, "vibrational_entropy_J_per_K_mol_atoms": {"50 K": 2.8, "100 K": 10.4, "200 K": 23.3, "298 K": 32.1, "600 K": 48.7, "1000 K": 61.3}, "isochoric_heat_capacity_J_per_K_mol_atoms": {"50 K": 6.7, "100 K": 15.3, "200 K": 21.1, "298 K": 22.9, "600 K": 24.4, "1000 K": 24.7}, "isochoric_specific_heat_at_298_K_J_per_g_K": 0.251, "mean_on_site_force_constant_N_per_m": {"Zr": 158, "Sn": 141, "B": 142}, "rms_displacement_along_one_axis_at_298_K_Å": {"Zr": 0.068, "Sn": 0.073, "B": 0.079}, "rms_displacement_along_one_axis_at_0_K_Å": {"Zr": 0.036, "Sn": 0.035, "B": 0.061}, "rms_displacement_by_axis_at_298_K_Å": {"Zr": {"c": 0.068, "perpendicular to c": 0.068}, "Sn": {"c": 0.083, "perpendicular to c": 0.067}, "B": {"c": 0.086, "perpendicular to c": 0.076}}}, "structure": {"cell": {"a": 8.552, "c": 5.829}, "sites": [["Zr", "4d", "1/3", "2/3", 0], ["Zr", "6g", 0.2295, 0, 0.25], ["Sn", "6g", 0.6013, 0, 0.25], ["B", "2b", 0, 0, 0]], "relaxed_in": "r²SCAN", "starting_structure": "a calculated one from the Materials Project"}, "ground_state": {"method": "r²SCAN", "program": "dft", "energy_above_hull_meV_per_atom": 0, "magnetic_order": "none"}, "notes_on_the_results": {"notes": ["The zone's boundary is listed only where a wave doubles the cell. The softest mode there has 50% of its kinetic energy on Zr and 50% on Sn, and moves the atoms mostly perpendicular to c."]}, "run_times": {"this_property": ["r²SCAN single point (18 atoms, 288 k-points): 41 s on 4 vCPUs (AMD EPYC).", "r²SCAN single point, 29 runs: from 47 s (18 atoms, 288 k-points) to 2.5 min (36 atoms, 144 k-points) on 16 vCPUs (AMD EPYC), summing to 52 min.", "phonopy, phonon spectrum and thermal properties from given force constants (18 atoms): 2 s on 4 vCPUs (AMD EPYC).", "phonopy, phonon density of states from given force constants (18 atoms): 2 s on 4 vCPUs (AMD EPYC).", "phonopy, phonon dispersion from given force constants (18 atoms): 2 s on 4 vCPUs (AMD EPYC).", "Together these used 14 vCPU-hours."]}}